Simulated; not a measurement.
{"formula": "Pb2ZrTiO6", "space_group": "Cm", "property": "surface energy and band edges", "of": {"face": "(0 0 1)", "terminations": ["Zr, with 2 O at 0.09 Å beneath it as cut", "O, with Pb at 0.11 Å beneath it as cut"]}, "method": {"name": "r²SCAN on a slab", "program": "dft"}, "notes": ["The cut breaks 5.8 Zr–O (2.08 Å) bonds per nm², besides 11.6 Pb–O (2.82 Å) contacts, for the two new faces together.", "The slab's two sides differ, so its energy and stress are their means, and any pair of numbers is in the order of the terminations.", "The slab is bare and stoichiometric. A learned potential (PET-OMat) chose its cut.", "The values leave out spin–orbit coupling.", "The remaining notes are on the crystal's structure and ground state.", "In a wide-gap oxide of Ti, V, Nb, Ta, Mo or W, the gap in r²SCAN is typically 0 to 15% below the measured edge of absorption, by our tests.", "With spin–orbit coupling a gap in r²SCAN is usually too narrow, so it needn't be nearer the real one than the gap without."], "caution": "Some of these results are doubtful; see the notes after them.", "values": {"mean_surface_energy_J_per_m2": null, "ionisation_energy_eV": null, "electron_affinity_eV": null}, "structure": {"cell": {"a": 5.962, "b": 5.804, "c": 7.983, "beta": 90.44}, "sites": [["Pb", "2a", 0, 0, 0], ["Pb", "2a", 0.001, 0, 0.5207], ["Zr", "2a", 0.4454, 0, 0.2727], ["Ti", "2a", 0.4693, 0, 0.7731], ["O", "2a", 0.3984, 0, 0.0136], ["O", "2a", 0.4001, 0, 0.5399], ["O", "4b", 0.1559, 0.2506, 0.7797], ["O", "4b", 0.1641, 0.2363, 0.2844]], "relaxed_in": "r²SCAN", "starting_structure": "a calculated one from the Alexandria database", "slab": {"atoms": 30, "thickness_A": 23.9, "surface_cell": {"a": 4.16, "b": 4.16, "gamma": 88.5}}}, "ground_state": {"method": "r²SCAN", "program": "dft", "energy_above_hull_meV_per_atom": 29, "magnetic_order": "none"}, "notes_on_the_results": {"notes": ["Those differ slightly, which adds to the error of any difference between the runs, and can by itself fail a check.", "As cut, the slab has an electric field inside, from a polar cut or from charge that passes between its sides, and it wasn't relaxed. Another termination of this face needn't have one. Such a field tilts a slab's levels, and makes its energy depend on its thickness. So its figures are unreliable, and none is given as a value.", "The remaining notes are on the crystal's structure and ground state.", "Another structure of this formula, one from the Materials Project in space group P4mm, lies 8 meV per atom below the crystal."], "on_the_method": {"known_error": "None applies, since it gives no value."}}, "run_times": {"this_property": ["The learned potential PET-OMat, first guess at the structure, which DFT may not use (10 atoms): 7 s on 4 vCPUs (AMD EPYC).", "The learned potential PET-OMat, screening and relaxations of candidate slabs, 6 runs (at most 128 atoms): from 38 s (1 face) to 7.7 min (12 faces) on 16 vCPUs, summing to 15 min.", "r²SCAN single point (30 atoms, 25 k-points, cell with vacuum): 93 s on 4 vCPUs (AMD EPYC).", "r²SCAN single point (30 atoms, 169 k-points, cell with vacuum): 2.8 min on 16 vCPUs (AMD EPYC).", "r²SCAN single point, 8 runs: from 12 s (10 atoms, 100 k-points) to 36 s (40 atoms, 6 k-points, cell with vacuum) on 4 vCPUs (AMD EPYC), summing to 3.1 min.", "r²SCAN single point, 24 runs: from 9 s (20 atoms, 63 k-points) to 6.8 min (100 atoms, 49 k-points, cell with vacuum) on 16 vCPUs (AMD EPYC), summing to 38 min.", "r²SCAN relaxation in a fixed cell, 4 runs (9 k-points, cell with vacuum): from 29 s (40 atoms, 8 steps) to 59 s (60 atoms, 10 steps) on 16 vCPUs (AMD EPYC), summing to 2.7 min.", "r²SCAN single point with band energies, 2 runs (60 atoms, 12 k-points, bands at 29 k-points, cell with vacuum): 64 to 77 s each on 16 vCPUs (AMD EPYC).", "r²SCAN single point with band energies, 2 runs (10 atoms, bands at 1 k-point): 6 s (48 k-points) and 10 s (50 k-points) on 4 vCPUs (AMD EPYC).", "HSE06 single point with band energies (10 atoms, 48 k-points, bands at 1 k-point): 15 s on 16 vCPUs (AMD EPYC).", "HSE06 single point, 2 runs (40 atoms, 6 k-points, cell with vacuum): 38 to 47 s each on 16 vCPUs (AMD EPYC).", "Together these used 17 vCPU-hours.", "These runs were for 11 cuts of its faces together."]}}